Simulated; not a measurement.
{"reaction": "[Y(C₂O₄)(H₂O)₇]⁺ + C₂O₄²⁻ ⇌ [Y(C₂O₄)₂(H₂O)₄]⁻ + 3 H₂O", "what": "Binding of C₂O₄²⁻, to give Y(III) with 2 × oxalate, at a net charge of −1", "ligand": {"name": "oxalate", "as_a_neutral_molecule": "C₂H₂O₄", "SMILES_without_its_movable_protons,_and_with_its_donors_numbered": "[O-:1]C(=[O:2])C([O-:3])=[O:4]"}, "about": "An equilibrium in water at 25 °C and infinite dilution, of the sort that decides what wet etches, cleans and polishes dissolve and keep in solution. A complex here has one central atom, and is given in its lowest form found, with whatever number of bound waters that has. Ions and ligands are crossed to fill series, so many of these species would really precipitate, polymerise or react further, or form too slowly to be seen, and none of that is considered.", "series": ["Binding of C₂O₄²⁻, to give M(III) with 2 × oxalate, at a net charge of −1", "Binding of L, with a charge of −2, to give Y(III) with 2 × L, at a net charge of −1", "Binding of C₂O₄²⁻, to give Y(III) with n × oxalate, at a net charge of +3 − 2n"], "method": {"solvent": "There are two models of the water, both inside a continuum. The fuller one gives each solute 12 explicit outer waters, beyond any that are bound to its centre. The other has no outer waters. The continuum has no hydrogen bonds, and hydrates small or highly charged ions too weakly, so without outer waters a reaction that neutralises charge is often too favourable by many powers of ten.", "structures": "The learned potential OrbMol-v2, with a cheap continuum and corrections from DFT, searched the number of bound waters, the donors, the protons' places, the shape and the conformation. The lowest forms were then relaxed in B3LYP-D4 by PySCF, in C-PCM water with SMD's radii, with def2-SVP on H to F, def2-TZVP on heavier atoms (less the main groups' f functions), and diffuse functions on N, chalcogens and halogens. They were ranked by their free energy in ωB97M-V, the main method, less 8 kJ/mol for each bound water, which is our estimate of its gain from outer waters. The lowest was given outer waters, as were any close second and any likely form with one or two more bound waters, which may last only among outer ones. The lowest of those was then taken, by that method and the potential's vibrations, or by DFT's own where those were in doubt. It's used in every method. The model with no outer waters uses the form from which that cluster was begun, which needn't be its own lowest. Except under its clusters, a species is described below as it is with no outer waters.", "outer_waters": "The learned potential searched about 250 arrangements of the outer waters on that form, and B3LYP-D4 relaxed the whole of the likeliest cluster in which the solute keeps its protons and ligands. Its vibrations are from one-sided differences of DFT's forces, less the potential's estimate of their anharmonic error. A solute X has the chemical potential of X(H₂O)₁₂, less that of (H₂O)₁₂ at a twelfth of the liquid's concentration. One minimum so stands for the liquid's many arrangements. Bound waters may come off as it relaxes, which leaves more than 12 outer ones, and those further ones are subtracted at water's own chemical potential. The solute's conformation isn't searched again among the waters, so it may keep an inner hydrogen bond that they would really open. A free ligand, or an ion with only water's ligands, usually has the mean of two or three independent searches. Any CCSD(T) value with outer waters is ωB97M-V's, plus what CCSD(T) changes in the reaction without them, in which each proton is for this counted as H₃O⁺ less H₂O. There is none if a species has another form among the waters.", "free_energies": "All methods share the terms for nuclear motion: a rigid rotor with B3LYP-D4's unscaled harmonic vibrations, from differences of its forces, with Grimme's free-rotor entropy for modes under about 100 cm⁻¹. Small imaginary wavenumbers, which waters' nearly free turns often give, count as real. The terms include the spin's multiplicity and the symmetry number, which for a complex and its clusters is that of its donors on the nearest ideal polyhedron, halved if it's chiral and its ligand isn't. A linear complex has the whole molecule's, if that is larger. Other forms, conformers and orbital degeneracy aren't counted. Solutes are at 1 mol/L, and water is the pure liquid.", "energies": "Final energies are single points by PySCF, in the def2-TZVPD basis with density fitting, in SMD's continuum of water at 25 °C, with SMD18's radii for Br and I and at least 2 Å for each metal. Elements past Kr have def2's scalar-relativistic core potentials, and there is no other relativity, no spin–orbit coupling and no counterpoise correction. The second continuum is C-PCM, with 1.2 times the van der Waals radii (1.32 Å for H, and at least 2.4 Å for metals) and no surface tensions. The values in a vacuum are on the same structures. There most ions with two or more negative charges don't bind their last electrons, which only the basis holds in.", "water": "With outer waters, a water molecule's chemical potential is the step from (H₂O)₁₂ to (H₂O)₁₃, by the means of about 16 searches of each. Without them, it's that of one molecule in the continuum, at 55.34 mol/L.", "properties": "Charges, spins and Wiberg's bond orders are of ωB97M-V's orbitals in SMD, in intrinsic atomic orbitals that are built on the free atoms' Hartree–Fock orbitals. The frontier levels are that calculation's too, where the lowest empty one is often a diffuse state, and the dipole is about the centre of mass.", "tests": "Of 464 species that were searched again with twice the starts, 13 came out over 14 kJ/mol lower with outer waters, which is 2.5 powers of ten in a constant, and 13 as much higher. The largest fall was 25 kJ/mol. Of 925 searches of outer waters on ions that had several, 1 ended over 25 kJ/mol above their middle one, or the lower of two. Such a stray is left out, but wouldn't be noticed in a complex with a ligand, which nearly always has only one. In 189 reactions with no outer waters, ωB97M-V/def2-QZVPPD was 2.9 kJ/mol from the main method on average (4.2% of their free energies' mean size). In 189 reactions with no outer waters, ωB97M-V by Psi4 was 0.9 kJ/mol from the main method on average (1.3% of their free energies' mean size).", "runs": "The runs below include those on rival forms, whose warnings needn't apply to the forms that are used."}, "results": [{"model": "with 12 outer waters", "equation": "[Y(C₂O₄)(H₂O)₇]⁺ + C₂O₄²⁻ ⇌ [Y(C₂O₄)₂(H₂O)₄]⁻ + 3 H₂O", "known_error": "Against 553 binding constants that were measured, or follow from measured constants, ωB97M-V's values with 12 outer waters were 2.5 powers of ten off on average (50% of their mean size), with a mean error of +1.8. The other methods' average misses were: PBE0-D3(BJ) 3.3, r²SCAN-D4 2.9, CCSD(T) 2.5 (on 131). Between like-charged cases that differ only in the ion or the ligand, the 2741 changes were off by 67% of their measured mean size, and 92% of the 1754 of a power of ten or more had the right sign. Within one oxidation state, the 2708 changes were off by 67% of their measured mean size, and 92% of the 1736 of a power of ten or more had the right sign. The check of ωB97M-V, whose marks were 2 powers of ten, 50% and 85%, was missed. For the 172 with a ligand that we class, like this one, as binding by two donors, the mean error was +2.3, with a standard deviation of 1.8. For the 7 with this case's charges, the mean error was +0.3, with a standard deviation of 2.8. For the 5 with this ion, the mean error was +0.7, with a standard deviation of 1.1. For the 9 with this ligand, the mean error was +1.9, with a standard deviation of 1.5.", "scatter": "Independent searches of one solute's outer waters scatter by about 6 kJ/mol, which here is a standard deviation of about 1.5 in the value.", "log₁₀ K of binding": {"ωB97M-V": 5.6, "PBE0-D3(BJ)": 9.2, "r²SCAN-D4": 6.6}, "agreement": "The 3 methods agree in sign, and span 3.6, or 64% of ωB97M-V's value. They share the structures and the model of the water, whose errors aren't in that spread."}, {"model": "with no outer waters", "equation": "[Y(C₂O₄)(H₂O)₇]⁺ + C₂O₄²⁻ ⇌ [Y(C₂O₄)₂(H₂O)₄]⁻ + 3 H₂O", "known_error": "Against 553 binding constants that were measured, or follow from measured constants, ωB97M-V's values with no outer waters were 9.3 powers of ten off on average (185% of their mean size), with a mean error of +9.3. The other methods' average misses were: PBE0-D3(BJ) 10.0, r²SCAN-D4 10.1, LC-ωPBE-D3(BJ) 10.4, CCSD(T) 9.1 (on 188). Between like-charged cases that differ only in the ion or the ligand, the 2741 changes were off by 121% of their measured mean size, and 93% of the 1754 of a power of ten or more had the right sign. Within one oxidation state, the 2708 changes were off by 120% of their measured mean size, and 93% of the 1736 of a power of ten or more had the right sign. The check of ωB97M-V, whose marks were 2 powers of ten, 50% and 85%, was missed. For the 172 with a ligand that we class, like this one, as binding by two donors, the mean error was +9.8, with a standard deviation of 4.6. For the 7 with this case's charges, the mean error was +9.1, with a standard deviation of 3.3. For the 5 with this ion, the mean error was +8.9, with a standard deviation of 4.3. For the 9 with this ligand, the mean error was +8.8, with a standard deviation of 1.9.", "log₁₀ K of binding": {"ωB97M-V": 15.4, "PBE0-D3(BJ)": 16.1, "r²SCAN-D4": 15.0, "LC-ωPBE-D3(BJ)": 16.6}, "agreement": "The 4 methods agree in sign, and span 1.6, or 10% of ωB97M-V's value. They share the structures and the model of the water, whose errors aren't in that spread.", "in_another_continuum": {"ωB97M-V in C-PCM": 21.4}}], "free_energy's_parts_kJ_per_mol": {"ωB97M-V energy in a vacuum": -948.9, "ωB97M-V SMD solvation": 904.1, "B3LYP-D4 nuclear motion, with spin and symmetry": -43.0, "total with no outer waters": -87.9, "ωB97M-V change to the model with outer waters": 55.9, "total with 12 outer waters": -32.0}, "species": [{"species": "[Y(C₂O₄)(H₂O)₇]⁺", "spin": "singlet", "coordination_number": 9, "shape": "tricapped trigonal prismatic", "bonds_to_the_centre": [{"donor": "carboxyl O of C₂O₄", "B3LYP-D4_lengths_Å": [2.332, 2.364], "ωB97M-V_bond_orders": [0.38, 0.35]}, {"donor": "H₂O", "B3LYP-D4_lengths_Å": [2.434, 2.45, 2.453, 2.455, 2.478, 2.49, 2.521], "ωB97M-V_bond_orders": [0.3, 0.29, 0.29, 0.29, 0.27, 0.26, 0.25]}], "ωB97M-V_charges_e": {"Y": 1.41, "C₂O₄": -1.51, "H₂O, on average": 0.16}, "most_positive_proton": {"on": "O", "ωB97M-V_charge_e": 0.43, "B3LYP-D4_bond_length_Å": 0.969}, "ωB97M-V_levels_eV": {"highest filled": -9.694, "lowest empty": 0.408}, "ωB97M-V_dipole_D": 32.29, "ωB97M-V_SMD_solvation_energy_kJ_per_mol": -610.4, "B3LYP-D4_zero_point_energy_kJ_per_mol": 515.2, "symmetry_number": 0.5, "searched": {"relaxations by the learned potential": 220, "constitutions ranked by DFT": 32, "forms that DFT began to relax": 9}, "other_forms": [{"form": "[Y(C₂O₄)(H₂O)₆]⁺", "spin": "singlet", "shape": "square antiprismatic", "donors": {"carboxyl O of C₂O₄": 2, "H₂O": 6}, "free_energy_above_it_with_no_outer_waters_kJ_per_mol": {"ωB97M-V": -16.1, "PBE0-D3(BJ)": -22.8, "r²SCAN-D4": -15.2, "LC-ωPBE-D3(BJ)": -23.4}}, {"form": "[Y(C₂O₄)(H₂O)₅]⁺", "spin": "singlet", "shape": "capped trigonal prismatic", "donors": {"carboxyl O of C₂O₄": 2, "H₂O": 5}, "free_energy_above_it_with_no_outer_waters_kJ_per_mol": {"ωB97M-V": -11.6, "PBE0-D3(BJ)": -24.0, "r²SCAN-D4": -8.7, "LC-ωPBE-D3(BJ)": -25.3}}], "forms_compared_with_outer_waters": {"about": "Each is from its own search, and as DFT left it. Their free energies are by ωB97M-V and the learned potential's vibrations, and are unsure by about 10 kJ/mol. ", "forms": [{"form": "[Y(C₂O₄)(H₂O)₇]⁺", "spin": "singlet", "shape": "capped square antiprismatic", "donors": {"carboxyl O of C₂O₄": 2, "H₂O": 7}, "free_energy_kJ_per_mol": 0}, {"form": "[Y(C₂O₄)(H₂O)₆]⁺", "spin": "singlet", "shape": "dodecahedral", "donors": {"carboxyl O of C₂O₄": 2, "H₂O": 6}, "free_energy_kJ_per_mol": 4}]}, "its_clusters_with_outer_waters": [{"hydrogen_bonds_given_to_the_outer_waters": 13, "hydrogen_bonds_taken_from_them": 7, "ωB97M-V_charge_on_them_e": 0.39, "B3LYP-D4_bonds_to_the_centre_Å": {"carboxyl O of C₂O₄": [2.387, 2.417], "H₂O": [2.387, 2.421, 2.423, 2.463, 2.517, 2.542, 2.584]}, "ωB97M-V_chemical_potential_less_that_with_no_outer_waters_kJ_per_mol": -26.8}]}, {"species": "C₂O₄²⁻", "spin": "singlet", "ωB97M-V_most_negative_donor's_charge_e": -0.78, "ωB97M-V_levels_eV": {"highest filled": -8.676, "lowest empty": 1.176}, "ωB97M-V_dipole_D": 0.0, "ωB97M-V_SMD_solvation_energy_kJ_per_mol": -932.7, "B3LYP-D4_zero_point_energy_kJ_per_mol": 61.3, "symmetry_number": 4, "searched": {"relaxations by the learned potential": 176, "constitutions ranked by DFT": 1, "forms that DFT began to relax": 2}, "its_clusters_with_outer_waters": [{"hydrogen_bonds_given_to_the_outer_waters": 0, "hydrogen_bonds_taken_from_them": 8, "ωB97M-V_charge_on_them_e": -0.58, "ωB97M-V_chemical_potential_less_that_with_no_outer_waters_kJ_per_mol": -24.8}, {"hydrogen_bonds_given_to_the_outer_waters": 0, "hydrogen_bonds_taken_from_them": 8, "ωB97M-V_charge_on_them_e": -0.53, "ωB97M-V_chemical_potential_less_that_with_no_outer_waters_kJ_per_mol": -19.6}, {"hydrogen_bonds_given_to_the_outer_waters": 0, "hydrogen_bonds_taken_from_them": 8, "ωB97M-V_charge_on_them_e": -0.59, "ωB97M-V_chemical_potential_less_that_with_no_outer_waters_kJ_per_mol": -25.5}]}, {"species": "[Y(C₂O₄)₂(H₂O)₄]⁻", "spin": "singlet", "coordination_number": 8, "shape": "dodecahedral", "bonds_to_the_centre": [{"donor": "carboxyl O of C₂O₄", "B3LYP-D4_lengths_Å": [2.315, 2.317, 2.343, 2.345], "ωB97M-V_bond_orders": [0.39, 0.39, 0.36, 0.36]}, {"donor": "H₂O", "B3LYP-D4_lengths_Å": [2.438, 2.44, 2.459, 2.461], "ωB97M-V_bond_orders": [0.29, 0.29, 0.27, 0.27]}], "ωB97M-V_charges_e": {"Y": 1.39, "C₂O₄, on average": -1.51, "H₂O, on average": 0.16}, "most_positive_proton": {"on": "O", "ωB97M-V_charge_e": 0.432, "B3LYP-D4_bond_length_Å": 0.97}, "ωB97M-V_levels_eV": {"highest filled": -9.624, "lowest empty": 0.583}, "ωB97M-V_dipole_D": 32.53, "ωB97M-V_SMD_solvation_energy_kJ_per_mol": -546.6, "B3LYP-D4_zero_point_energy_kJ_per_mol": 386.5, "symmetry_number": 1.0, "searched": {"relaxations by the learned potential": 308, "constitutions ranked by DFT": 32, "forms that DFT began to relax": 9}, "other_forms": [{"form": "[Y(C₂O₄)₂(H₂O)₅]⁻", "spin": "singlet", "shape": "capped square antiprismatic", "donors": {"carboxyl O of C₂O₄": 4, "H₂O": 5}, "free_energy_above_it_with_no_outer_waters_kJ_per_mol": {"ωB97M-V": 19.3, "PBE0-D3(BJ)": 26.0, "r²SCAN-D4": 18.5, "LC-ωPBE-D3(BJ)": 26.3}}, {"form": "[Y(C₂O₄)₂(H₂O)₃]⁻", "spin": "singlet", "shape": "pentagonal bipyramidal", "donors": {"carboxyl O of C₂O₄": 4, "H₂O": 3}, "free_energy_above_it_with_no_outer_waters_kJ_per_mol": {"ωB97M-V": 7.7, "PBE0-D3(BJ)": 1.4, "r²SCAN-D4": 8.9, "LC-ωPBE-D3(BJ)": 1.2}}], "B3LYP-D4_harmonic_wavenumbers_cm⁻¹": "18 28 39 45 58 67 77 84 96 100 112 118 129 132 140 147 150 162 165 201 210 216 220 242 259 272 277 282 300 340 343 366 376 446 456 476 480 492 495 496 499 578 579 773 774 863 864 898 901 1328 1330 1436 1444 1564 1567 1569 1570 1654 1654 1656 1665 3748 3748 3758 3759 3826 3826 3837 3838", "B3LYP-D4_atoms_Å": "Y 0.000 0.000 0.000; O 0.900 0.395 2.127; C 0.258 1.078 2.992; O 0.633 1.335 4.145; C -1.129 1.617 2.493; O -1.415 1.303 1.288; O -1.835 2.286 3.258; O -2.029 -0.794 -0.867; C -2.533 -1.890 -0.455; O -3.589 -2.404 -0.849; C -1.692 -2.612 0.658; O -0.619 -2.003 0.987; O -2.097 -3.681 1.131; O -0.866 1.595 -1.659; O 1.638 1.760 -0.417; O 0.637 -0.990 -2.135; O 2.165 -1.154 0.201; H -1.775 1.341 -1.887; H -0.922 2.520 -1.369; H 2.498 1.673 0.024; H 1.838 2.010 -1.333; H 1.533 -0.822 -2.468; H 0.044 -0.820 -2.884; H 2.460 -1.093 1.125; H 2.156 -2.102 -0.003", "forms_compared_with_outer_waters": {"about": "Each is from its own search, and as DFT left it. Their free energies are by ωB97M-V and the learned potential's vibrations, and are unsure by about 10 kJ/mol. ", "forms": [{"form": "[Y(C₂O₄)₂(H₂O)₄]⁻", "spin": "singlet", "shape": "dodecahedral", "donors": {"carboxyl O of C₂O₄": 4, "H₂O": 4}, "free_energy_kJ_per_mol": 0}, {"form": "[Y(C₂O₄)₂(H₂O)₅]⁻", "spin": "singlet", "shape": "tricapped trigonal prismatic", "donors": {"carboxyl O of C₂O₄": 4, "H₂O": 5}, "free_energy_kJ_per_mol": 24}]}, "its_clusters_with_outer_waters": [{"hydrogen_bonds_given_to_the_outer_waters": 8, "hydrogen_bonds_taken_from_them": 11, "ωB97M-V_charge_on_them_e": -0.13, "B3LYP-D4_bonds_to_the_centre_Å": {"carboxyl O of C₂O₄": [2.343, 2.358, 2.363, 2.401], "H₂O": [2.407, 2.436, 2.448, 2.459]}, "ωB97M-V_chemical_potential_less_that_with_no_outer_waters_kJ_per_mol": -21.3}], "the_first_cluster's_B3LYP-D4_atoms_Å": "Y 0.000 0.000 0.000; O 1.274 0.026 1.984; C 0.753 0.347 3.098; O 1.300 0.251 4.209; C -0.705 0.905 3.003; O -1.199 0.897 1.828; O -1.263 1.315 4.030; O -1.500 -1.315 -1.229; C -1.933 -2.438 -0.813; O -2.612 -3.240 -1.473; C -1.526 -2.787 0.655; O -0.776 -1.923 1.210; O -1.934 -3.846 1.158; O -1.428 1.671 -1.078; O 1.248 2.118 0.045; O 0.943 0.231 -2.235; O 1.617 -1.745 -0.369; H -2.044 1.300 -1.759; H -1.957 2.238 -0.467; H 2.179 1.960 0.328; H 1.278 2.558 -0.831; H 0.827 1.119 -2.628; H 0.673 -0.438 -2.921; H 1.818 -2.273 0.438; H 2.471 -1.398 -0.713; O 3.589 1.074 1.014; H 2.940 0.578 1.565; H 4.221 1.478 1.627; O -3.472 3.019 3.813; H -2.728 2.383 3.914; H -3.410 3.273 2.874; O 3.645 -0.226 -1.483; H 3.754 0.293 -0.658; H 2.812 0.107 -1.877; O -2.559 3.093 0.982; H -1.768 3.667 1.108; H -2.261 2.255 1.406; O -0.046 4.186 1.444; H 0.455 3.470 0.992; H 0.270 5.006 1.035; O -2.189 -2.773 -4.152; H -2.420 -2.930 -3.203; H -2.833 -2.114 -4.453; O 0.318 -1.645 -4.047; H -0.597 -2.023 -4.095; H 0.545 -1.409 -4.959; O 1.619 -3.119 2.051; H 0.760 -2.647 2.020; H 2.151 -2.658 2.743; O -2.852 0.289 -2.942; H -2.395 -0.459 -2.488; H -2.413 0.366 -3.802; O -0.160 -5.200 2.875; H 0.616 -4.626 2.710; H -0.860 -4.755 2.349; O 3.116 -1.817 4.006; H 3.946 -1.495 3.622; H 2.558 -1.008 4.115; O 0.532 2.955 -2.484; H 0.413 3.737 -3.042; H -0.345 2.742 -2.092"}], "run_times": ["a search by a learned potential (OrbMol-v2, with a cheap continuum), with single points and forces by B3LYP-D4 in C-PCM water in PySCF, 2 runs (31 to 34 atoms): 981 to 1,363 s each on 16 vCPUs (AMD EPYC).", "relaxation of the likeliest forms by B3LYP-D4 in C-PCM water, in PySCF, 2 runs (31 atoms): 1,480 to 1,922 s each on 16 vCPUs (AMD EPYC).", "a search by a learned potential (OrbMol-v2, with a cheap continuum), with single points by B3LYP-D4 in C-PCM water in PySCF, 2 runs (3 to 6 atoms): 18 to 52 s each on 8 vCPUs (AMD EPYC).", "relaxation of the likeliest forms by B3LYP-D4 in C-PCM water, in PySCF, 2 runs (3 to 6 atoms): 17 to 27 s each on 4 vCPUs (AMD EPYC).", "vibrations by B3LYP-D4 in C-PCM water, in PySCF, 2 runs (3 to 6 atoms): 5 to 36 s each on 4 vCPUs (AMD EPYC).", "def2-TZVPD single points in PySCF, in four functionals in SMD water, and in ωB97M-V also in C-PCM and a vacuum, 3 runs (3 to 22 atoms): 11 to 757 s each on 4 vCPUs (AMD EPYC).", "def2-TZVPD single points in PySCF, in four functionals in SMD water, and in ωB97M-V also in C-PCM and a vacuum, 7 runs (22 to 31 atoms): 523 to 1,623 s each on 8 vCPUs (AMD EPYC, Intel Xeon).", "vibrations by B3LYP-D4 in C-PCM water, in PySCF, 6 runs (22 to 28 atoms): 706 to 2,014 s each on 16 vCPUs (AMD EPYC, Intel Xeon).", "a search of outer waters by a learned potential (OrbMol-v2, with a cheap continuum), 7 runs (42 to 64 atoms): 415 to 1,608 s each on 32 vCPUs (AMD EPYC, Intel Xeon).", "relaxation with outer waters by B3LYP-D4 in C-PCM water, in PySCF, 4 runs (61 to 64 atoms): 778 to 4,027 s each on 32 vCPUs (AMD EPYC).", "def2-TZVPD single points in PySCF, in three functionals in SMD water, 3 runs (61 to 64 atoms): 973 to 1,786 s each on 32 vCPUs (AMD EPYC).", "vibrations with outer waters by B3LYP-D4 in C-PCM water, in PySCF, 11 runs (42 to 64 atoms): 1,340 to 7,477 s each on 32 vCPUs (AMD EPYC, Intel Xeon).", "relaxation with outer waters by B3LYP-D4 in C-PCM water, in PySCF, 3 runs (42 atoms): 591 to 2,362 s each on 16 vCPUs (AMD EPYC, Intel Xeon).", "def2-TZVPD single points in PySCF, in three functionals in SMD water, 3 runs (42 atoms): 539 to 714 s each on 16 vCPUs (AMD EPYC).", "def2-TZVPD single points in PySCF, in three functionals in SMD water (64 atoms): 1,729 s on 60 vCPUs (Intel Xeon)."]}